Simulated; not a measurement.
{"formula": "Hf2Rh3Sn2", "space_group": "R3m", "property": "Mössbauer parameters", "of": {"nucleus": "119Sn"}, "method": {"name": "r²SCAN", "program": "dft", "known_error": "In our tests its isomer shifts missed 27 measured ones by 0.12 mm/s on average, and its splittings were typically a quarter off, and too large for tin(II)."}, "notes": ["The parameters are for atoms at rest. Velocities are for the γ ray of 23.87 keV. The splitting has the sign of eQVzz, for the excited level's tabulated quadrupole moment Q of −132 mb (Stone, IAEA, INDC(NDS)-0833, 2021). A site's number counts its element's sites in the structure's order.", "The hyperfine field rests on the calculated magnetic order, leaves out its orbital and dipolar parts, and isn't given as a value. At Sb in Pd₂MnSb it was 15% too large (Phys. Rev. C 13, OSTI 7362589).", "The isomer shift is against CaSnO₃ or SnO₂, from the density at the nucleus by a straight line that is fitted to the measured shifts of 27 sites. How well it ranks similar crystals hasn't been tested.", "Spin–orbit coupling is left out, which can move the gradients at and beside Hf and Sn. In our tests it moved some heavy elements' by next to nothing, and Bi's in Bi₂Se₃ by over half.", "The gradients are those of the magnetic state, whose order, uneven filling of the orbitals or slight distortion can give a site a gradient or an asymmetry that the structure's symmetry forbids.", "The remaining notes are on the crystal's structure and ground state.", "The magnetic orders were compared without spin–orbit coupling, which is strong on Rh, and can change which is lowest.", "r²SCAN can give a metal moments that are too large, or that the real one lacks, and can choose the wrong order."], "values": {"sites": {"Sn1": {"isomer_shift_mm_per_s": 1.32, "quadrupole_splitting_mm_per_s": -0.48, "Vzz_1e21_V_per_m2": 5.83, "asymmetry": 0, "Vzz_axis": "along c (towards a neighbouring Rh)", "contact_hyperfine_field_T": null}, "Sn2": {"isomer_shift_mm_per_s": 1.46, "quadrupole_splitting_mm_per_s": 0.26, "Vzz_1e21_V_per_m2": -3.08, "asymmetry": 0, "Vzz_axis": "along c (towards a neighbouring Rh)", "contact_hyperfine_field_T": null}}, "mean_isomer_shift_mm_per_s": 1.39}, "structure": {"cell": {"a": 4.506, "c": 21.994}, "sites": [["Hf", "3a", 0, 0, 0], ["Hf", "3a", 0, 0, 0.4932], ["Rh", "3a", 0, 0, 0.1234], ["Rh", "3a", 0, 0, 0.6202], ["Rh", "3a", 0, 0, 0.8726], ["Sn", "3a", 0, 0, 0.2511], ["Sn", "3a", 0, 0, 0.7438]], "relaxed_in": "r²SCAN", "starting_structure": "a guess, made by putting other elements into another crystal's structure, and relaxing or resizing it with learned potentials"}, "ground_state": {"method": "r²SCAN", "program": "dft", "energy_above_hull_meV_per_atom": 0, "magnetic_order": "ferromagnetic"}, "notes_on_the_results": {"notes": ["At Sn1 the calculation gives a contact hyperfine field of +10.1 T, counted as positive along the crystal's net spin moment.", "At Sn2 the calculation gives a contact hyperfine field of +15.0 T, counted as positive along the crystal's net spin moment.", "By Löwdin's projections, Sn1's valence shell holds 1.27 s and 2.98 p electrons, of which the p orbital along the axis of Vzz holds 0.96 electrons, and the two across it 1.01 each on average; Sn2's valence shell holds 1.32 s and 3.03 p electrons, of which the p orbital along the axis of Vzz holds 1.02 electrons, and the two across it 1.00 each on average. These counts move charge from anions to cations, so they compare only between sites with like neighbours, and to about 0.03 electron. In our tests an imbalance of under 0.2 electron followed the gradient poorly. In a few test crystals an s electron was worth about +3.6 mm/s of shift, and a p electron −0.4."]}, "run_times": {"this_property": ["r²SCAN single point with electric field gradients, 2 runs (7 atoms, spin-polarised): 53 s (1,372 k-points) and 1.9 min (2,916 k-points) on 16 vCPUs (AMD EPYC).", "r²SCAN single point (7 atoms, 864 k-points, spin-polarised): 37 s on 16 vCPUs (AMD EPYC).", "Together these used 54 vCPU-minutes."]}}